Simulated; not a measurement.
{"formula": "La5In2Te2", "space_group": "Cmce", "property": "plasma frequency and Fermi velocity", "method": {"name": "r²SCAN+rVV10", "program": "The DFT code and BoltzTraP2 26.3.1", "known_error": "In our tests on 28 metals, its plasma frequencies missed the measured ones by 13% in the median and were mostly too high, most of all in the magnets Fe and FeSn, at 1.7 and 2.6 times the measured."}, "notes": ["BoltzTraP2 interpolated the bands from 1128 irreducible k-points. The sums over the Fermi surface are at 300 K, without spin–orbit coupling. The plasma frequency is Drude's, unscreened. All electrons are taken to have one mean free path λ, which isn't calculated. Correlations that make electrons heavier are left out.", "These are the figures of the magnetic order that is given, and can change much with that order."], "caution": "The crystal's structure or ground state is in some doubt; see the notes after the results.", "structure": {"cell": {"a": 16.303, "b": 8.58, "c": 8.542}, "sites": [["La", "4a", 0, 0, 0], ["La", "16g", 0.1358, 0.1727, 0.3313], ["In", "8f", 0, 0.1223, 0.6222], ["Te", "8d", 0.2024, 0, 0]], "relaxed_in": "r²SCAN+rVV10", "starting_structure": "a calculated one from the Alexandria database"}, "values": {"plasma_frequency_eV": 1.37, "rms_fermi_velocity_1e5_m_per_s": 1.83, "resistivity_times_mean_free_path_1e-16_ohm_m2": 52.2, "lowest_plasma_frequency_eV": 1.36, "highest_plasma_frequency_eV": 1.39, "resistivity_times_mean_free_path_along_best_axis_1e-16_ohm_m2": 48.9, "resistivity_times_mean_free_path_along_worst_axis_1e-16_ohm_m2": 54.5, "spin_polarisation_of_current_percent": 46}, "ground_state": {"method": "r²SCAN+rVV10", "program": "dft", "energy_above_hull_meV_per_atom": 16, "magnetic_order": "ferromagnetic", "kind_of_order_is_decided_in_this_method": false}, "notes_on_the_results": {"notes": ["The plasma frequency is 1.39 eV along c, 1.37 along b and 1.36 along a, with a root mean square of 1.37.", "The resistivity times λ is 48.9 × 10⁻¹⁶ Ω m² along b, 53.5 along a and 54.5 along c, with a harmonic mean of 52.2.", "The mean plasma frequency is 1.17 eV for the majority spin and 0.71 eV for the minority spin, which add in squares. In these sums the two spins have 0.50 and 0.22 states per eV and atom, with root-mean-square velocities of 1.88 and 1.71 × 10⁵ m/s. With one relaxation time, the current's spin polarisation is 46%, in favour of the majority spin.", "The remaining notes are on the crystal's structure and ground state.", "The magnetic order is undecided, since the lowest states are too close to rank with confidence. DFT often gives a metal weak moments that the real one lacks, so this one's may not be real."]}, "run_times": {"this_property": ["r²SCAN+rVV10 single point with band energies, 11 runs (18 atoms, 144 k-points, spin-polarised): from 83 s (bands at 32 k-points) to 3.6 min (bands at 320 k-points) on 16 vCPUs (AMD EPYC), summing to 28 min.", "BoltzTraP2, band interpolation and Boltzmann transport, 5 runs (18 atoms): from 3 s (22 bands, 32 irreducible k-points) to 13 s (23 bands, 1,128 irreducible k-points) on 4 vCPUs (AMD EPYC), summing to 30 s.", "Together these used 7.5 vCPU-hours."]}}